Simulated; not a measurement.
{"fragment": "PF2", "formula": "PF2", "face": "CoSi₂(110)", "about": "Part of a network of reactions for the thermal atomic layer deposition of CoSi2 on itself. The slab was cut from the crystal at rev-vdW-DF2's lattice (a = 5.349 Å), and is 7.6 Å thick, with its lowest 60% of atoms held and Co and Si outermost. In rev-vdW-DF2 its surface energy is 16% above that of the lowest face that was tried, (111), at chemical potentials midway between those of the film's equilibria with its two neighbouring solids. In rev-vdW-DF2's tests of this slab with Cl, CO and an adatom, a finer k-mesh than the energies' moved an energy of adsorption by up to 0.03 eV (1.8%), a wider cell (where the site was the same) by 0.02 eV (1.3%), and more held layers by 0.03 eV (1.8%), where the percentages are of those energies' mean size.", "method": "Plane-wave PAW DFT. rev-vdW-DF2 made the structures and vibrations, from starts that learned potentials proposed, and r²SCAN+rVV10, optB88-vdW and RPBE are single points on those structures. optB88-vdW is close kin to rev-vdW-DF2, so their agreement shows little, and RPBE has no dispersion, so it binds large fragments too weakly. A star marks what is adsorbed. Each fragment is alone in its cell on a clean face, where a film that grows is crowded and rough. Energies are electronic, with no zero-point energy unless they say so. The slab is Co30Si60, with its lowest 54 atoms held, in a cell of 1.21 nm² by 22.5 Å, with a dipole correction. Its k-mesh is 2×2 shifted for structures and 3×3 shifted for energies, which are extrapolated from a Gaussian smearing of 0.2 eV. Each energy had a search for lower electronic states. rev-vdW-DF2's also tested for a magnet, and the other methods have spin only where it found one. Free molecules and solids were relaxed in rev-vdW-DF2 too, in cells and meshes of their own, and each method has one cutoff for them and the slab. Atoms count as bonded within 1.22 times the sum of their covalent radii plus 0.1 Å, and hollows of different stacking aren't told apart. Wavenumbers are with the slab held still, so by the reduced mass the stretch of a bond to one of its atoms is too low, by up to about half where that atom is much the lighter.", "search": "The learned potential PET-MAD relaxed 112 starts, which were made by docking it at random sites. It then tried 64 changes to the lowest. Another learned potential relaxed 144 more starts. DFT relaxed 3 of the proposed structures.", "known_errors": ["Against 9 binding energies of H, O and small molecules on Ru, Rh and Ir, derived from measurements, the mean absolute error was 0.33 eV (29% of the mean size) in rev-vdW-DF2, 0.49 (43%) in r²SCAN+rVV10, 0.33 (29%) in optB88-vdW and 0.29 (25%) in RPBE. In rev-vdW-DF2, all of them were too strong. RPBE's error is mostly that of NH₃ and two alkanes, which it binds too weakly or not at all. In rev-vdW-DF2, 7 differences between them of over 0.2 eV (0.61 on average) were 25% off, and 100% had the right sign. So rev-vdW-DF2 missed our pass mark (0.2 eV and 25%, with differences under 50% off and 85% right in sign). Trends between faces are barely tested. No measured case had a halogen, a precursor or a large ligand, or was on Mo or a compound.", "A random 75 early fragments were searched again, about three times as hard and from another seed. In rev-vdW-DF2 that found a state over 0.1 eV lower (3% of a mean formation energy) in 6 of them, by at most 0.8 eV. The larger ones among them had had about 50 to 65 starts on PET-MAD, where later ones have 112."], "first_starts_that_became_something_else_on_PET-MAD": {"PF* + F*": 31}, "formation_energy_eV": {"reaction": "2 HF(g) + PH3(g) → PF2* + 2.5 H2(g)", "rev-vdW-DF2": -1.65, "r²SCAN+rVV10": -1.87, "optB88-vdW": -1.71, "RPBE": -0.9, "range": "0.97 eV, 63% of their mean size (0.22 eV without RPBE)", "signs": "agree"}, "in_rev-vdW-DF2": {"bonded": "P to 1 Co and 1 Si", "bonds_to_the_slab_Å": {"P2–Co(s)": [2.09], "P2–Si(s)": [2.28]}, "own_bonds_Å": {"F1–P2": 1.6, "P2–F3": 1.6}, "bader_charge_e": -0.43, "bader_charges_e": {"F1": -0.79, "P2": 1.16, "F3": -0.8}, "work_function_eV": {"clean": 5.09, "with_it": 5.21}, "d_band_centre_of_the_bonded_atoms_when_clean_eV": -1.17, "largest_move_of_a_slab_atom_Å": 0.25, "wavenumbers_cm-1": "63 112 123 189 214 320 396 780 797", "poses_and_their_eV_above_it_on_the_structures_mesh": [["P to 1 Co and 1 Si", 0.0], ["P to 2 Si", 0.4], ["P to 1 Co and 2 Si", 0.56]], "structure_Å": "F1 0.00 0.00 2.99; P2 -0.37 -0.94 1.76; F3 -1.33 -1.92 2.57; Co(s) 0.84 -1.38 0.12; Si(s) -1.31 0.28 0.08"}, "run_times": ["a search for a fragment's poses with the learned potential PET-MAD (93 atoms): 478 s on 16 vCPUs (Intel Xeon).", "relaxations with a learned potential, and not DFT (93 atoms): 24 s on one shared H100.", "rev-vdW-DF2 relaxation of a slab, 4 runs (90 to 93 atoms): 25 to 126 s each on 16 vCPUs (AMD EPYC, Intel Xeon).", "rev-vdW-DF2 single point on a slab, with a search for lower electronic states, 3 runs (90 to 93 atoms): 28 to 935 s each on 16 vCPUs (AMD EPYC, Intel Xeon).", "r²SCAN+rVV10 single point on a slab, with a search for lower electronic states, 2 runs (90 to 93 atoms): 180 to 234 s each on 16 vCPUs (AMD EPYC, Intel Xeon).", "optB88-vdW single point on a slab, with a search for lower electronic states, 2 runs (90 to 93 atoms): 31 to 46 s each on 16 vCPUs (AMD EPYC, Intel Xeon).", "RPBE single point on a slab, with a search for lower electronic states, 2 runs (90 to 93 atoms): 50 to 80 s each on 16 vCPUs (Intel Xeon).", "rev-vdW-DF2 force constants of an adsorbate by finite differences in the DFT code (93 atoms): 462 s on 16 vCPUs (Intel Xeon)."]}